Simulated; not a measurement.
{"formula": "NaCoFeF6", "space_group": "P-31c", "property": "magnetic ordering temperature, exchange couplings and magnons", "method": {"name": "r²SCAN+U (U = 2.3 eV on Co and 2.5 eV on Fe) fit to collinear orders' energies, with a classical Monte Carlo", "program": "The DFT code and UppASD 6.0.2", "known_error": "On oxides and fluorides with a U it was mostly too low, and came within a quarter of the measured ordering temperature for 7 of 9 in our first test but only 1 of 11 in a second, where it gave 0.1 to 2 times the measured one, and it was far too high for a ferromagnetic iodide."}, "notes": ["These values belong to the calculated collinear order, which may well not be the real one, and another order would have others.", "The couplings are from the energies of collinear orders, with the relaxed crystal held. 15 runs were made, in cells of up to 36 atoms. The k-meshes have 24 to 48 points.", "The magnons are from linear spin-wave theory without anisotropy.", "The Curie–Weiss temperature is much rougher than an ordering temperature, and can have the wrong sign where couplings compete.", "A coupling's neighbours are the number of such pairs that an atom of its first site has, on average.", "With a U the couplings and magnons may still be too strong. Classical spins order too low, which can hide that in the temperature.", "The remaining notes are on the crystal's structure and ground state.", "In our tests on five chlorides and bromides, the gap in r²SCAN with a U was up to 1.5 eV too narrow. We have tested no fluoride, whose gap may be several eV too narrow.", "r²SCAN+U can choose the wrong magnetic order, or give one to a crystal that really has none."], "caution": "The crystal's structure or ground state is in some doubt; see the notes after the results.", "values": {"neel_temperature_K": 5.9, "mean_field_temperature_K": 10, "curie_weiss_temperature_K": 7.7, "model_keeps_the_order": true, "magnon_bandwidth_meV": 2.8, "fastest_magnon_speed_km_per_s": 0.12, "slowest_magnon_speed_km_per_s": 0.07, "mean_spins_with_what_they_induce_μB": {"Co": 3.0, "Fe": 5.0}, "chief_couplings": [{"pair": "Co–Fe", "distance_Å": 3.04, "neighbours": 3, "spins": "parallel", "J_meV": 0.88}, {"pair": "Co–Fe", "distance_Å": 4.78, "neighbours": 2, "spins": "opposed", "J_meV": -0.02}, {"pair": "Co–Fe", "distance_Å": 6.09, "neighbours": 3, "spins": "parallel", "J_meV": -0.02}, {"pair": "Co–Fe", "distance_Å": 7.12, "neighbours": 6, "spins": "opposed", "J_meV": -0.03}, {"pair": "Co–Co", "distance_Å": 5.27, "neighbours": 6, "spins": "parallel", "J_meV": 0.0}, {"pair": "Co–Co", "distance_Å": 5.67, "neighbours": 6, "spins": "opposed", "J_meV": 0.01}, {"pair": "Fe–Fe", "distance_Å": 5.27, "neighbours": 6, "spins": "parallel", "J_meV": -0.02}, {"pair": "Fe–Fe", "distance_Å": 5.67, "neighbours": 6, "spins": "opposed", "J_meV": -0.01}]}, "structure": {"cell": {"a": 5.273, "c": 9.562}, "sites": [["Na", "2b", 0, 0, 0], ["Co", "2c", "1/3", "2/3", 0.25], ["Fe", "2d", "2/3", "1/3", 0.25], ["F", "12i", 0.0144, 0.3647, 0.64]], "relaxed_in": "r²SCAN+U (U = 2.3 eV on Co and 2.5 eV on Fe)", "starting_structure": "a calculated one from the Alexandria database"}, "ground_state": {"method": "r²SCAN+U", "program": "dft", "energy_above_hull_meV_per_atom": 17, "magnetic_order": "antiferromagnetic", "kind_of_order_is_decided_in_this_method": false}, "notes_on_the_results": {"notes": ["They are fitted to E = −Σ J e·e over pairs of unit vectors, so a positive J favours parallel spins. There are 8 couplings, out to 7.1 Å, which take in those of longer bonds. The fit has no separate term for one bond within that reach, at 7.12 Å, so its coupling is either missing or taken in by others. The fit misses the energies by 0.00 meV per spin, where those energies span 2.8 meV per spin.", "All of one atom's couplings add up to: Co +2.71, Fe +2.70 meV. In such a sum each counts as positive where it favours this order. In the model, parallel spins lie 0.20 meV per spin above this order, with the structure held.", "In the model this order is stable against every small turn, so no spiral, canting or other order lies lower.", "With the same couplings, quantum spins that all had one S would have mean-field and Curie–Weiss temperatures (S + 1)/S times as large as these classical ones. But the model's moments differ in size, and if the real spins do too, no such factor holds.", "The remaining notes are on the crystal's structure and ground state.", "The magnetic order is undecided, since the lowest states are too close to rank with confidence."]}, "run_times": {"this_property": ["r²SCAN+U single point, 6 runs (18 atoms, 48 k-points, spin-polarised): 16 to 29 s each on 4 vCPUs, summing to 2.2 min.", "r²SCAN+U single point, 9 runs (36 atoms, 24 k-points, spin-polarised): 14 to 38 s each on 16 vCPUs, summing to 3.4 min.", "UppASD, classical Heisenberg Monte Carlo temperature scan with the model's ground state and spin waves (4 spins and 52 couplings per cell, supercells of some thousands of spins): 23 s on 16 vCPUs (AMD EPYC).", "Together these used 69 vCPU-minutes."]}}